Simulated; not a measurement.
{"formula": "Y4Pt3Zn", "space_group": "Imm2", "property": "optical response and colour of a metal", "method": {"name": "r²SCAN", "program": "dft", "known_error": "In our tests on 21 metals, its reflectance near 633 nm missed the measured one by 4 percentage points in the median, but by 19 to 28 in copper, TiN and AuAl₂, and in an earlier test by 38 in VN."}, "notes": ["The spectrum is that of independent particles, without local fields or spin–orbit coupling. The free electrons' damping isn't calculated, but taken as 0.1 eV. The transitions between bands are smeared by 0.1 eV, and their lifetimes, which would smooth peaks and dips, are left out.", "A reflectance is a flat surface's at normal incidence, and the colour is that of its mirror reflection in daylight. They and ε are means over polarisations. The film is free-standing and has that mean ε, and the sunlight is AM1.5G. The sphere is far smaller than the wavelength, and a value for a range is a mean over photon energy. The dip is the lowest clear local minimum from 390 to 750 nm, and its place is only rough.", "The lowest plasmon is taken as the first energy at which ε₁ rises through zero with an ε₂ under 2, or under 5 if that zero is sharp. The strongest peak of energy loss can lie far higher. Over 8 eV ε₁ often grazes zero, so the plasmon can be many eV wide, and another zero could have counted. Its energy hasn't been tested against measurement."], "structure": {"cell": {"a": 3.975, "b": 4.185, "c": 21.749}, "sites": [["Y", "2a", 0, 0, 0], ["Y", "2a", 0, 0, 0.3933], ["Y", "2b", 0, 0.5, 0.1361], ["Y", "2b", 0, 0.5, 0.7468], ["Pt", "2a", 0, 0, 0.5262], ["Pt", "2a", 0, 0, 0.8618], ["Pt", "2b", 0, 0.5, 0.6153], ["Zn", "2b", 0, 0.5, 0.2834]], "relaxed_in": "r²SCAN", "starting_structure": "a calculated one, made by putting other elements into a structure from the Materials Project or the Crystallography Open Database and relaxing it with the learned potential PET-OMat"}, "values": {"unscreened_plasma_energy_of_free_electrons_eV": 3.02, "least_unscreened_plasma_energy_over_polarisations_eV": 2.07, "polarisation_of_plasmon_and_onset": "along a", "lowest_plasmon_eV": 13.07, "interband_onset_eV": null, "reflectance_percent": {"450 nm": 44, "550 nm": 46, "633 nm": 61, "650 nm": 63}, "permittivity_at_633_nm": {"ε1": -7.1, "ε2": 11}, "dip_in_reflectance": {"wavelength_nm": 480, "reflectance_percent": 42}, "interband_ε2": {"0.5 eV": 95, "0.75 eV": 73, "1 eV": 46, "1.25 eV": 34, "1.5 eV": 21, "2 eV": 9.8, "3 eV": 12, "5 eV": 6.7}, "plasmonic_quality_−ε1/ε2_at_633_nm": 0.67, "colour_CIELAB": {"L*": 75, "a*": 9, "b*": 4, "C*": 10}, "sunlight_absorbed_by_an_opaque_piece_percent": 39, "daylight_through_a_10_nm_film_percent": 41, "width_of_hyperbolic_range_eV": 0.0, "absorption_of_a_small_sphere_in_water_um2_per_um3": {"400 to 700 nm": 22, "700 to 1350 nm": 4.9}, "mean_interband_ε2_from_800_to_2500_nm": 51}, "ground_state": {"method": "r²SCAN", "program": "dft", "energy_above_hull_meV_per_atom": 27, "magnetic_order": "none"}, "notes_on_the_results": {"notes": ["The free electrons' plasma energy is 3.02 eV (3.4 along a, 3.4 along b and 2.1 along c). The plasmon is given for light polarised along a, where the crystal conducts best. That polarisation's ε₁ first rises through zero at 2.70 eV, but with an ε₂ of 10 that is too damped to count as a plasmon. The lowest zero that is sharp, or has little loss, is the plasmon at 13.07 eV.", "Up to 8 eV, the mean ε₂ of the transitions between bands has a local peak of 13 at 2.8 eV. For light polarised along a, the ε₂ of the transitions between bands is already over 1 at 0.3 eV, the lowest energy that is looked at, so no onset is given. A clear window, in which it stays under 1 just above the plasmon, is looked for only where the plasmon lies under 5 eV.", "At 633 nm, by axis, ε is −7.1 + 13i along a, −4.3 + 9.6i along b and −10 + 9.1i along c. Depending on the polarisation, it reflects 60% along a, 53% along b and 69% along c, a contrast of 16 points.", "The absorption of a small sphere of it in water has no strong, clear peak between 0.5 and 5 eV, but rises to 74 μm² per μm³ by 5 eV. The sphere's plasmon needs ε₁ near −3.5 and a small ε₂.", "From 3.26 eV to 4.16 eV, ε₁ is negative for one polarisation and positive for another, and that is the widest of several such stretches. But to count as hyperbolic it has to be larger in size than ε₂ in both, and no such range is 0.05 eV wide. Within that stretch it comes nearest at 3.84 eV, where ε is −1.7 + 8.3i along a, −2.8 + 11i along b and 2.4 + 9.1i along c.", "The remaining notes are on the crystal's structure and ground state.", "Another structure of this formula, one from Alexandria in space group Pmm2, lies 27 meV per atom below the crystal."]}, "run_times": {"this_property": ["r²SCAN single point with independent-particle optics (8 atoms, 432 k-points, 108-point k-mesh for the optics, 144 bands, k·p interpolation between the k-points): 2.1 min on 4 vCPUs (AMD EPYC)."]}}